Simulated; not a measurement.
{"material": "Y₃Au₂ on SiGe(110)", "family": "metallic compounds on silicon and germanium", "design": {"semiconductor": "SiGe", "face": "(110)", "contact": "Y3Au2"}, "name": "Y₃Au₂ on SiGe(110)", "semiconductor": "SiGe", "semiconductor_face": "(110)", "contact": "Y3Au2", "contact_structure": "relaxed from COD 2018283", "contact_space_group": "P4/mbm", "spin": "none, so any magnetic order is left out", "terminating_element": null, "segregated_element": null, "method": "Periodic cells of alternating semiconductor and contact, each with two interfaces and its own orientation of the contact, which takes the strain. The learned potential PET-MAD chose each cell's endings and arrangement. Our DFT code then relaxed all but the semiconductor's middle in r²SCAN (PAW, 480 eV). A barrier joins r²SCAN's Fermi level to the bulk's HSE06 band edges through the electrostatic potential in that middle, with spin–orbit coupling in the valence edge. It and the interface energy are means of the cell's two interfaces. The interface energy is against the bulk semiconductor and the strained contact, whose strain energy is the learned potential's, at the chemical potentials given, which are in the middle of any range that is left free, and against the pure element for any added atoms. That with no reservoir has each cell at the potentials that favour it least, of those that the two crystals allow. A relaxation has settled once its forces are under 0.12 eV/Å and the next step promises under 0.03 eV, or once they are under 0.35 eV/Å and two steps have gained under 0.03 eV.", "check_against_measurements": {"summary": "This method failed its comparison with measurements on such contacts. Against published barriers of 12 compound contacts on Si and Ge, half of them sputtered nitrides and most with one reading, it was 0.30 eV off (root mean square). The difference between two contacts was 0.36 eV off, which is worse than the 0.26 eV of predicting none, and had the right sign in only 7 of 18 pairs that differ by 0.2 eV or more. Three of the nitrides, including the worst miss, had an amorphous layer at the interface, which the calculation lacks, but it fails without them too. SiGe and interface energies are unchecked. So these values are this method's, and aren't known to be a real contact's.", "properties": {}}, "notes": ["every interface is clean and at 0 K; the search lets the outer 3 to 4 Å of each crystal mix, which for a reactive metal can take up most or all of the contact, as that may be only 11 Å thick", "the search is short and can miss the lowest arrangement, and the barriers have no image lowering or band bending", "the k-mesh is shifted to leave out the zone's centre, so states at a band's very edge aren't sampled; a negative barrier means that the Fermi level lies in the band, and its size is rough", "VASP supplied the band edges' small steps from the k-mesh to the true extrema, and the spin–orbit shift", "SiGe is an ordered crystal, which stands for the alloy with equal parts"], "caution": "Some of these results are doubtful; see the notes after them.", "electron_barrier_eV": 0.64, "hole_barrier_eV": 0.4, "hse06_band_gap_eV": 1.03, "interface_energy_J_per_m2": -0.69, "interface_energy_with_no_reservoir_J_per_m2": -0.48, "values_are": "means over the cells", "cells_without_a_result": 0, "barrier_standard_error_eV": 0.15, "barrier_standard_error_is": "from the difference between a cell's two interfaces", "chemical_potentials_against_the_elements_eV": {"Si": 0.01, "Ge": 0.01, "Y": -0.65, "Au": -0.98}, "cells": [{"contact_face": "(110)", "contact_strains_percent": [2.5, -3.5], "area_angstrom2": 87.0, "formula": "Au17Ge55Si55Y29", "electron_barrier_eV": 0.64, "hole_barrier_eV": 0.4, "interface_energy_J_per_m2": -0.69, "rough_electron_barriers_at_the_semiconductors_upper_and_lower_faces_from_the_field_in_its_middle_eV": [0.49, 0.79], "k_mesh": [4, 2, 1], "largest_force_eV_per_angstrom": 0.104, "relaxation_settled": true, "thickest_mixed_layer_angstrom": 3.0, "contact_atoms": 46, "contact_atoms_over_3.6_angstrom_from_the_semiconductors": 17, "structure_from_the_learned_potential": {"lattice_angstrom": [[7.841, 0.0, 0.0], [0.0, 11.089, 0.0], [0.124, 3.811, 39.939]], "species": ["Au", "Au", "Au", "Au", "Y", "Y", "Y", "Y", "Au", "Au", "Y", "Y", "Si", "Ge", "Si", "Ge", "Y", "Y", "Ge", "Si", "Y", "Y", "Ge", "Au", "Ge", "Ge", "Si", "Si", "Si", "Si", "Ge", "Ge", "Ge", "Si", "Si", "Si", "Si", "Ge", "Ge", "Ge", "Si", "Si", "Si", "Si", "Ge", "Ge", "Ge", "Ge", "Si", "Si", "Si", "Si", "Ge", "Ge", "Ge", "Ge", "Si", "Si", "Si", "Si", "Ge", "Ge", "Ge", "Ge", "Si", "Si", "Si", "Si", "Ge", "Ge", "Ge", "Ge", "Si", "Si", "Si", "Si", "Ge", "Ge", "Ge", "Ge", "Si", "Si", "Si", "Si", "Ge", "Ge", "Ge", "Ge", "Si", "Si", "Si", "Si", "Ge", "Ge", "Ge", "Ge", "Ge", "Ge", "Si", "Si", "Ge", "Ge", "Si", "Si", "Ge", "Si", "Ge", "Ge", "Si", "Si", "Ge", "Si", "Si", "Si", "Ge", "Si", "Ge", "Si", "Ge", "Ge", "Y", "Si", "Ge", "Y", "Ge", "Y", "Y", "Y", "Ge", "Si", "Si", "Si", "Y", "Y", "Au", "Au", "Y", "Y", "Y", "Au", "Y", "Au", "Au", "Au", "Au", "Au", "Y", "Y", "Y", "Y", "Y", "Y", "Y", "Y", "Au", "Au"], "cartesian_positions_angstrom": [[1.986, 7.199, -16.259], [5.879, 7.19, -16.24], [5.891, 10.119, -16.123], [1.991, 10.121, -16.135], [3.952, 1.211, -16.051], [0.02, 1.189, -15.983], [3.92, 4.957, -15.582], [0.031, 4.972, -15.494], [5.875, 2.974, -14.706], [2.001, 2.942, -14.701], [3.929, 8.598, -14.382], [0.025, 8.549, -14.324], [5.855, 6.373, -13.79], [2.029, 6.378, -13.666], [3.939, 2.527, -13.242], [0.01, 2.516, -13.164], [1.988, 0.443, -12.577], [5.887, 0.444, -12.567], [5.923, 8.0, -11.928], [1.971, 8.088, -11.908], [5.87, 4.2, -11.775], [1.99, 4.145, -11.737], [3.931, 9.526, -11.685], [0.055, 9.576, -11.596], [5.868, 1.6, -9.913], [1.982, 1.58, -9.902], [0.018, 5.384, -9.87], [7.838, 0.171, -9.858], [3.924, 5.389, -9.844], [3.929, 11.139, -9.837], [1.972, 6.86, -9.806], [5.896, 6.815, -9.751], [0.005, 9.752, -7.94], [1.948, 8.324, -7.894], [5.9, 8.329, -7.885], [1.984, 2.758, -7.824], [5.869, 2.769, -7.829], [3.923, 9.701, -7.884], [0.013, 4.141, -7.817], [3.923, 4.171, -7.784], [0.0, -0.025, -5.902], [0.003, 5.549, -5.878], [3.924, -0.016, -5.894], [3.921, 5.575, -5.86], [5.892, 6.95, -5.897], [5.888, 1.368, -5.881], [1.956, 6.953, -5.899], [1.961, 1.363, -5.876], [1.96, 2.772, -3.921], [1.96, 8.317, -3.921], [5.881, 2.772, -3.921], [5.881, 8.317, -3.921], [0.0, 9.703, -3.921], [0.0, 4.158, -3.921], [3.921, 9.703, -3.921], [3.921, 4.158, -3.921], [3.921, 5.545, -1.96], [3.921, 0.0, -1.96], [0.0, 5.545, -1.96], [0.0, 0.0, -1.96], [1.96, 1.386, -1.96], [1.96, 6.931, -1.96], [5.881, 1.386, -1.96], [5.881, 6.931, -1.96], [5.881, 8.317, 0.0], [5.881, 2.772, 0.0], [1.96, 8.317, 0.0], [1.96, 2.772, 0.0], [3.921, 4.158, 0.0], [3.921, 9.703, 0.0], [0.0, 4.158, 0.0], [0.0, 9.703, 0.0], [0.0, 0.0, 1.96], [0.0, 5.545, 1.96], [3.921, 0.0, 1.96], [3.921, 5.545, 1.96], [5.881, 6.931, 1.96], [5.881, 1.386, 1.96], [1.96, 6.931, 1.96], [1.96, 1.386, 1.96], [1.96, 2.772, 3.921], [1.96, 8.317, 3.921], [5.881, 2.772, 3.921], [5.881, 8.317, 3.921], [0.0, 9.703, 3.921], [0.0, 4.158, 3.921], [3.921, 9.703, 3.921], [3.921, 4.158, 3.921], [3.918, 5.539, 5.879], [3.915, -0.007, 5.902], [-0.005, 5.545, 5.898], [-0.001, -0.002, 5.874], [1.954, 1.38, 5.868], [1.963, 6.927, 5.894], [5.881, 1.385, 5.888], [5.878, 6.929, 5.871], [3.9, 4.125, 7.819], [0.02, 9.696, 7.829], [5.887, 8.332, 7.813], [1.928, 2.767, 7.819], [3.916, 9.704, 7.885], [7.825, 4.174, 7.884], [5.877, 2.763, 7.86], [1.967, 8.297, 7.876], [5.844, 6.924, 9.735], [3.922, 5.501, 9.775], [1.949, 1.394, 9.774], [5.9, 1.35, 9.806], [0.007, 11.02, 9.824], [3.901, 11.096, 9.864], [1.979, 6.931, 9.876], [7.83, 5.545, 9.9], [1.985, 2.863, 11.694], [5.476, 8.204, 11.723], [4.079, 4.184, 11.78], [5.958, 2.615, 11.849], [7.742, 9.699, 11.861], [1.976, 8.389, 11.852], [-0.015, 4.184, 11.918], [3.828, 9.922, 11.969], [7.514, 6.894, 13.076], [4.578, 6.174, 13.28], [1.909, 1.25, 13.461], [6.088, 0.148, 13.651], [2.434, 7.129, 13.981], [2.071, 4.169, 14.446], [6.015, 3.835, 14.498], [2.541, 9.985, 14.838], [7.45, 9.013, 15.127], [3.873, 1.91, 15.048], [0.24, 1.894, 15.216], [5.395, 9.764, 16.082], [4.365, 6.971, 16.196], [0.471, 6.745, 16.5], [5.936, 1.239, 16.515], [2.149, 1.354, 16.758], [0.135, 10.557, 17.745], [4.168, 3.248, 17.82], [0.152, 3.324, 17.808], [6.039, 5.489, 18.126], [4.007, 10.807, 18.38], [2.39, 5.443, 18.135], [2.255, 8.413, 18.234], [6.028, 8.409, 18.303], [6.226, 1.432, 19.514], [1.856, 1.398, 19.625], [0.17, 6.901, 20.036], [4.101, 6.963, 20.112], [6.048, 4.149, 20.87], [2.11, 4.131, 20.861], [6.074, 9.646, 21.094], [2.019, 9.662, 21.106], [0.112, 1.428, 21.963], [4.066, 1.377, 21.811], [6.104, 6.937, 22.396], [2.059, 6.938, 22.395]]}, "structure_relaxed_in_r2scan": {"lattice_angstrom": [[7.841, 0.0, 0.0], [0.0, 11.089, 0.0], [0.126, 3.919, 39.901]], "species": ["Au", "Au", "Au", "Au", "Y", "Y", "Y", "Y", "Au", "Au", "Y", "Y", "Si", "Ge", "Si", "Ge", "Y", "Y", "Ge", "Si", "Y", "Y", "Ge", "Au", "Ge", "Ge", "Si", "Si", "Si", "Si", "Ge", "Ge", "Ge", "Si", "Si", "Si", "Si", "Ge", "Ge", "Ge", "Si", "Si", "Si", "Si", "Ge", "Ge", "Ge", "Ge", "Si", "Si", "Si", "Si", "Ge", "Ge", "Ge", "Ge", "Si", "Si", "Si", "Si", "Ge", "Ge", "Ge", "Ge", "Si", "Si", "Si", "Si", "Ge", "Ge", "Ge", "Ge", "Si", "Si", "Si", "Si", "Ge", "Ge", "Ge", "Ge", "Si", "Si", "Si", "Si", "Ge", "Ge", "Ge", "Ge", "Si", "Si", "Si", "Si", "Ge", "Ge", "Ge", "Ge", "Ge", "Ge", "Si", "Si", "Ge", "Ge", "Si", "Si", "Ge", "Si", "Ge", "Ge", "Si", "Si", "Ge", "Si", "Si", "Si", "Ge", "Si", "Ge", "Si", "Ge", "Ge", "Y", "Si", "Ge", "Y", "Ge", "Y", "Y", "Y", "Ge", "Si", "Si", "Si", "Y", "Y", "Au", "Au", "Y", "Y", "Y", "Au", "Y", "Au", "Au", "Au", "Au", "Au", "Y", "Y", "Y", "Y", "Y", "Y", "Y", "Y", "Au", "Au"], "cartesian_positions_angstrom": [[1.953, 7.161, -16.271], [5.91, 7.157, -16.265], [5.891, 10.128, -16.16], [1.989, 10.125, -16.166], [3.949, 1.208, -16.015], [0.018, 1.166, -15.915], [3.925, 4.973, -15.567], [0.029, 4.976, -15.451], [5.868, 2.978, -14.679], [2.007, 2.953, -14.667], [3.935, 8.61, -14.385], [0.025, 8.548, -14.333], [5.846, 6.404, -13.788], [2.039, 6.394, -13.677], [3.943, 2.502, -13.192], [0.009, 2.5, -13.123], [1.993, 0.446, -12.548], [5.873, 0.429, -12.546], [5.922, 8.036, -11.952], [1.968, 8.092, -11.917], [5.873, 4.232, -11.778], [1.988, 4.178, -11.735], [3.92, 9.521, -11.692], [0.064, 9.55, -11.534], [5.869, 1.625, -9.916], [1.978, 1.607, -9.901], [0.014, 5.4, -9.854], [7.84, 0.187, -9.848], [3.923, 5.401, -9.832], [3.928, 11.157, -9.822], [1.968, 6.863, -9.818], [5.89, 6.827, -9.781], [0.005, 9.751, -7.946], [1.949, 8.324, -7.895], [5.9, 8.328, -7.89], [1.985, 2.773, -7.812], [5.866, 2.778, -7.819], [3.923, 9.703, -7.89], [0.008, 4.146, -7.814], [3.923, 4.18, -7.778], [0.002, -0.024, -5.905], [0.004, 5.549, -5.875], [3.924, -0.017, -5.894], [3.922, 5.574, -5.857], [5.89, 6.951, -5.899], [5.885, 1.369, -5.881], [1.956, 6.953, -5.9], [1.961, 1.365, -5.877], [1.96, 2.772, -3.921], [1.96, 8.317, -3.921], [5.881, 2.772, -3.921], [5.881, 8.317, -3.921], [0.0, 9.703, -3.921], [0.0, 4.158, -3.921], [3.921, 9.703, -3.921], [3.921, 4.158, -3.921], [3.921, 5.545, -1.96], [3.921, 0.0, -1.96], [0.0, 5.545, -1.96], [0.0, 0.0, -1.96], [1.96, 1.386, -1.96], [1.96, 6.931, -1.96], [5.881, 1.386, -1.96], [5.881, 6.931, -1.96], [5.881, 8.317, 0.0], [5.881, 2.772, 0.0], [1.96, 8.317, 0.0], [1.96, 2.772, 0.0], [3.921, 4.158, 0.0], [3.921, 9.703, 0.0], [0.0, 4.158, 0.0], [0.0, 9.703, 0.0], [0.0, 0.0, 1.96], [0.0, 5.545, 1.96], [3.921, 0.0, 1.96], [3.921, 5.545, 1.96], [5.881, 6.931, 1.96], [5.881, 1.386, 1.96], [1.96, 6.931, 1.96], [1.96, 1.386, 1.96], [1.96, 2.772, 3.921], [1.96, 8.317, 3.921], [5.881, 2.772, 3.921], [5.881, 8.317, 3.921], [0.0, 9.703, 3.921], [0.0, 4.158, 3.921], [3.921, 9.703, 3.921], [3.921, 4.158, 3.921], [3.92, 5.533, 5.887], [3.916, -0.008, 5.898], [-0.004, 5.541, 5.897], [-0.004, -0.009, 5.88], [1.95, 1.373, 5.865], [1.961, 6.923, 5.892], [5.88, 1.383, 5.886], [5.878, 6.928, 5.877], [3.899, 4.115, 7.831], [0.02, 9.702, 7.848], [5.89, 8.331, 7.821], [1.93, 2.749, 7.82], [3.911, 9.698, 7.875], [7.832, 4.164, 7.876], [5.883, 2.754, 7.858], [1.961, 8.294, 7.873], [5.849, 6.908, 9.739], [3.922, 5.503, 9.777], [1.959, 1.381, 9.785], [5.894, 1.344, 9.811], [0.009, 11.006, 9.864], [3.909, 11.077, 9.852], [1.966, 6.919, 9.868], [7.829, 5.521, 9.888], [2.001, 2.867, 11.683], [5.477, 8.18, 11.732], [4.08, 4.217, 11.807], [5.936, 2.62, 11.842], [7.732, 9.662, 11.927], [1.985, 8.356, 11.839], [-0.027, 4.155, 11.909], [3.831, 9.905, 11.962], [7.54, 6.846, 13.065], [4.63, 6.198, 13.266], [1.997, 1.307, 13.496], [6.013, 0.194, 13.612], [2.467, 7.094, 13.985], [2.037, 4.151, 14.479], [6.026, 3.836, 14.49], [2.435, 9.967, 14.795], [7.296, 8.948, 15.158], [3.868, 1.968, 15.064], [0.264, 1.869, 15.202], [5.291, 9.874, 16.021], [4.438, 7.065, 16.203], [0.564, 6.759, 16.476], [5.946, 1.291, 16.464], [2.169, 1.363, 16.789], [0.108, 10.61, 17.719], [4.182, 3.252, 17.843], [0.149, 3.338, 17.785], [6.067, 5.501, 18.131], [4.016, 10.776, 18.371], [2.411, 5.432, 18.146], [2.194, 8.472, 18.272], [6.118, 8.445, 18.289], [6.178, 1.451, 19.506], [1.924, 1.431, 19.614], [0.192, 6.878, 20.01], [4.105, 6.985, 20.081], [6.044, 4.161, 20.892], [2.118, 4.139, 20.875], [6.098, 9.648, 21.084], [2.0, 9.67, 21.098], [0.122, 1.426, 21.931], [4.065, 1.343, 21.824], [6.113, 6.953, 22.362], [2.06, 6.961, 22.373]]}}], "notes_on_the_results": {"notes": ["in its cell the two crystals have mixed, so the interface isn't abrupt: the barrier there is that of the mixed layer found, and not of the contact's own crystal and face, and the interface energy includes the heat of that reaction, as far as this thin cell and short search let it go", "the search could add or remove atoms at the chemical potentials given, as if from a reservoir, and the interface energy includes what that gained; had the two crystals been their only source, with pure elements left over, the same cells would give −0.48 J/m², or less if those elements reacted in turn"]}, "run_times": ["structure search with the learned potential PET-MAD, 2 runs (156 to 172 atoms): 912 to 1,284 s each on 16 vCPUs (AMD EPYC).", "r²SCAN relaxation in our DFT code (156 atoms): 191 s on 16 vCPUs (Intel Xeon).", "r²SCAN single point in our DFT code (156 atoms): 664 s on 16 vCPUs (AMD EPYC)."]}